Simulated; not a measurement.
{"formula": "CaCeGeO5", "space_group": "C2/c", "property": "refractive index and optical absorption", "method": {"name": "r²SCAN by independent particles, moved to HSE06's gap, without excitons, local fields, phonons or spin–orbit coupling", "program": "dft", "known_error": "In our tests on 54 crystals with direct gaps over 1.2 eV, it missed the refractive index measured below the gap by 3% on average, while Abbe numbers were about a quarter too high, and absorption near the edge was often only half the measured."}, "notes": ["r²SCAN misplaces the f levels of Ce, so the transitions from or to them are unreliable.", "The onsets share the error of HSE06's gap. In our three tests on gaps that end in an empty f level, HSE06 without spin–orbit coupling lay 0 to 1.1 eV above the measured optical gap.", "The remaining notes are on the crystal's structure and ground state.", "The gap in r²SCAN is typically 20 to 30% too narrow, by our tests."], "caution": "Some of these results are doubtful; see the notes after them.", "structure": {"cell": {"a": 6.909, "b": 9.438, "c": 7.694, "beta": 110.45}, "sites": [["Ca", "4e", 0, 0.3422, 0.25], ["Ce", "4a", 0, 0, 0], ["Ge", "4e", 0, 0.6785, 0.25], ["O", "4e", 0, 0.0999, 0.25], ["O", "8f", 0.1324, 0.2104, 0.6453], ["O", "8f", 0.1595, 0.4391, 0.9165]], "relaxed_in": "r²SCAN", "starting_structure": "a calculated one from the Alexandria database"}, "values": {"refractive_index_at_long_wavelengths": 1.88, "electronic_permittivity": 3.52, "refractive_index_at_589_nm": 1.92, "refractive_index_at_589_nm_by_polarisation": {"at 7° from a": 1.87, "along b": 1.91, "nearly perpendicular to the ab plane": 1.97}, "birefringence_at_long_wavelengths": 0.085, "birefringence_at_589_nm": 0.096, "abbe_number": 30, "onset_of_direct_absorption_at_1_per_μm_eV": 4.51, "onset_above_band_gap_eV": 0.25, "onset_of_direct_absorption_at_10_per_μm_eV": 4.73, "direct_absorption_at_589_nm_per_μm": 0, "efficiency_of_an_ideal_solar_cell_0.5_μm_thick_by_direct_absorption_percent": 0.0}, "ground_state": {"method": "r²SCAN", "program": "dft", "energy_above_hull_meV_per_atom": 103, "magnetic_order": "none"}, "notes_on_the_results": {"notes": ["Every transition is moved up by 1.72 eV, which makes the least direct gap 4.25 eV, as in HSE06. That is also its band gap.", "The transition across r²SCAN's least direct gap, at Γ, is forbidden or nearly so: its Kane energy 2|p|²/m is under 0.01 eV. The first transition at that point whose mean Kane energy is 1 eV or more lies 2.84 eV higher.", "Some polarisation reaches 1 per μm at 4.49 eV, and at 4.60 eV all of them do, a spread of 0.10 eV. The first polarisation lies along b and the last nearly perpendicular to the bc plane, 90° apart.", "Up to 11 eV, the mean ε₂, smoothed by 0.1 eV, has peaks of 2.7 at 5.7 eV and 3.7 at 9.9 eV.", "Spin–orbit coupling, which is left out, narrows the least direct gap by 0.13 eV, and may move the onsets by as much."]}, "run_times": {"this_property": ["HSE06 single point with band energies (16 atoms, 45 k-points, bands at 6 k-points): 2.3 min on 16 vCPUs (Intel Xeon).", "r²SCAN single point with independent-particle optics (16 atoms, 84 k-points, 150 bands, k·p interpolation between the k-points): 2.3 min on 4 vCPUs (Intel Xeon).", "r²SCAN single point with independent-particle optics (16 atoms, 84 k-points, 1 k-point for the optics, 60 empty bands): 50 s on 4 vCPUs (Intel Xeon).", "Together these used 50 vCPU-minutes."]}}